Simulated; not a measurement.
{"formula": "PaRuGa2", "space_group": "P2_1/m", "property": "Bader charges", "method": {"name": "r²SCAN, with Bader's analysis of the density", "program": "our DFT code", "known_error": "In our tests on over 100 crystals, our DFT code's and VASP's mean charges of an element differed by 0.01 e in the median, and by about 0.3 e at most, in perchlorates, where our DFT code's match a calculation with all the electrons."}, "notes": ["A Bader charge is not an oxidation state: in a salt it's usually smaller, and in an alloy it also counts how the atoms share the space.", "Our own script averages the atoms' charges, and gives any maximum of the density on a bond between two like atoms of a non-metal or metalloid to those atoms.", "Electrons between the atoms, as in an electride, count as an atom's unless the density has a maximum there.", "The values leave out spin–orbit coupling.", "The remaining notes are on the crystal's structure and ground state.", "Few compounds of Pa have been made, so a missing competing phase is likelier than usual.", "DFT can miss strong correlation in the 5f bands of protactinium, so the real states at the Fermi level may be quite different."], "values": {"mean_charges_e": {"Pa": 1.44, "Ru": -1.01, "Ga": -0.21}, "mean_basin_volumes_Å3": {"Pa": 20.8, "Ru": 19.3, "Ga": 16.1}}, "structure": {"cell": {"a": 4.418, "b": 6.904, "c": 5.026, "beta": 109.1}, "sites": [["Pa", "2e", 0.0557, 0.25, 0.1702], ["Ru", "2e", 0.8766, 0.25, 0.6415], ["Ga", "4f", 0.4027, 0.0523, 0.7362]], "relaxed_in": "r²SCAN", "starting_structure": "a calculated one from the Open Quantum Materials Database"}, "ground_state": {"method": "r²SCAN", "program": "our DFT code", "energy_above_hull_meV_per_atom": 4, "magnetic_order": "none"}, "run_times": {"this_property": ["Our DFT code, r²SCAN single point with Bader charges (8 atoms, 648 k-points): 16 s on 16 vCPUs (AMD EPYC)."]}}